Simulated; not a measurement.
{"series": "A film of polar (Pca2₁) Hf₀.₅Zr₀.₅O₂ (001), at the polar bulk's lattice, between W(110) electrodes", "what_changes": "the film's thickness", "about": "These values are gathered from the members' own records, and the series may have further members that aren't given here. A pair of members is compared in the methods that have both. The methods disagree on it if two put it in opposite orders, each by more than any stated margin, and it's otherwise too close to tell if one is within that margin. Signs are counted likewise. A percentage is null where the mean size is within the margin. Agreement between methods doesn't show that they're right.", "quantities": [{"quantity": "the upward polarisation in the film's middle, as a share of the bulk's at the same strain, after relaxing from the upward state", "methods_and_checks": ["Each is a shorted, periodic stack at 0 K, relaxed in r²SCAN+rVV10 in VASP from one domain, with interfaces that the learned potential PET-MAD proposed. The other methods are single points on that structure. The electrodes are strained onto the film, by amounts and in cells that can differ between members. An alloy is one ordered arrangement. A stack with an electrode of pure Fe, Co or Ni has collinear spin, and any other has no spin, even if it's magnetic. The barriers' changes on switching also miss our mark. Eight are a mean of 0.7 eV (130%) from measured ones, which is worse than guessing no change. SrRuO₃'s screening length on BaTiO₃ is 2.1 and 3.4 times two measured ones. An electrode twice as thick moved two stacks' changes by 0.05 eV (14 and 10%). Faces of nearly the same energy can have very different barriers, and the search can miss a lower one. Between HfO₂, Hf₀.₅Zr₀.₅O₂ and ZrO₂ on one electrode, beyond the usual shift between those films, 30% of the barriers differed by over 0.25 eV (14% of their mean), and the worst by 2.5 eV, which can reverse the change on switching. So such a difference may come from the face that was found, and not from the film or electrode."], "members": [{"member": "4 cation planes", "note": "It has doubts on its thinness.", "r²SCAN+rVV10": 1.13}, {"member": "6 cation planes", "note": "It has doubts on its thinness.", "r²SCAN+rVV10": 1.08}, {"member": "8 cation planes", "r²SCAN+rVV10": 1.07}, {"member": "10 cation planes", "r²SCAN+rVV10": 1.05}]}, {"quantity": "the electron barrier at the top electrode, with the polarisation pointing towards it, with HSE06's band edges, in eV", "methods_and_checks": ["Each is a shorted, periodic stack at 0 K, relaxed in r²SCAN+rVV10 in VASP from one domain, with interfaces that the learned potential PET-MAD proposed. The other methods are single points on that structure. The electrodes are strained onto the film, by amounts and in cells that can differ between members. An alloy is one ordered arrangement. A stack with an electrode of pure Fe, Co or Ni has collinear spin, and any other has no spin, even if it's magnetic. A barrier is the distance from the Fermi level to the film's band edge, extrapolated to its outermost cations along the straight line of the electrostatic potential at its middle's atoms, whose slope is the field. In a polar (001) fluorite that line is fitted with a tail from each face, which falls to 31% a plane, so its field is the one that the middle would have without the faces' distortions. The values with HSE06's edges are r²SCAN+rVV10's, moved by HSE06's shift of the edge in the film's bulk, so for one bulk their changes are r²SCAN+rVV10's own. These ideal interfaces miss our marks against measured ones, which are rough, oxidised and full of defects. Our 52 barriers with HSE06's edges are a mean of 0.6 eV (28%) off, counting three that we couldn't calculate as wholly wrong, and their changes between electrodes 0.47 eV (94%), with 71% of signs right. In GaN the Fermi level always came out too near the valence band, by up to 1.2 eV. In our own tests, HSE06 in the whole stack differed from its edges alone by a mean of 0.15 eV, and by up to 0.7 (25%). An electrode twice as thick moved two stacks' barriers by up to 0.07 eV (3%), and Quantum ESPRESSO matched VASP's PBEsol barriers to a mean of 0.01 eV (under 1%). Faces of nearly the same energy can have very different barriers, and the search can miss a lower one. Between HfO₂, Hf₀.₅Zr₀.₅O₂ and ZrO₂ on one electrode, beyond the usual shift between those films, 30% of the barriers differed by over 0.25 eV (14% of their mean), and the worst by 2.5 eV, which can reverse the change on switching. So such a difference may come from the face that was found, and not from the film or electrode."], "members": [{"member": "8 cation planes", "HSE06's edges on r²SCAN+rVV10's line-up": 2.46}, {"member": "10 cation planes", "HSE06's edges on r²SCAN+rVV10's line-up": 2.42}]}, {"quantity": "the electron barrier at the top electrode, with the polarisation pointing towards it, in eV", "methods_and_checks": ["Each is a shorted, periodic stack at 0 K, relaxed in r²SCAN+rVV10 in VASP from one domain, with interfaces that the learned potential PET-MAD proposed. The other methods are single points on that structure. The electrodes are strained onto the film, by amounts and in cells that can differ between members. An alloy is one ordered arrangement. A stack with an electrode of pure Fe, Co or Ni has collinear spin, and any other has no spin, even if it's magnetic. A barrier is the distance from the Fermi level to the film's band edge, extrapolated to its outermost cations along the straight line of the electrostatic potential at its middle's atoms, whose slope is the field. In a polar (001) fluorite that line is fitted with a tail from each face, which falls to 31% a plane, so its field is the one that the middle would have without the faces' distortions. These ideal interfaces miss our marks against measured ones, which are rough, oxidised and full of defects. Our 52 barriers with HSE06's edges are a mean of 0.6 eV (28%) off, counting three that we couldn't calculate as wholly wrong, and their changes between electrodes 0.47 eV (94%), with 71% of signs right. In GaN the Fermi level always came out too near the valence band, by up to 1.2 eV. In our own tests, HSE06 in the whole stack differed from its edges alone by a mean of 0.15 eV, and by up to 0.7 (25%). An electrode twice as thick moved two stacks' barriers by up to 0.07 eV (3%), and Quantum ESPRESSO matched VASP's PBEsol barriers to a mean of 0.01 eV (under 1%). Faces of nearly the same energy can have very different barriers, and the search can miss a lower one. Between HfO₂, Hf₀.₅Zr₀.₅O₂ and ZrO₂ on one electrode, beyond the usual shift between those films, 30% of the barriers differed by over 0.25 eV (14% of their mean), and the worst by 2.5 eV, which can reverse the change on switching. So such a difference may come from the face that was found, and not from the film or electrode."], "members": [{"member": "8 cation planes", "r²SCAN+rVV10": 2.04, "PBEsol": 1.74, "LDA": 1.69, "RPBE": 1.82, "TASK": 2.4}, {"member": "10 cation planes", "r²SCAN+rVV10": 2.0, "PBEsol": 1.7, "LDA": 1.64, "RPBE": 1.78, "TASK": 2.35}], "agreement": {"margin": 0.05, "all methods": {"on_each_member's_sign": {"agree": 2, "disagree": 0}, "on_each_pair's_order": {"agree": 0, "disagree": 0, "too_close_to_tell": 1}}, "PBEsol against r²SCAN+rVV10": {"on_each_member's_sign": {"agree": 2, "disagree": 0}, "on_each_pair's_order": {"agree": 0, "disagree": 0, "too_close_to_tell": 1}, "mean_difference": -0.3, "mean_absolute_difference_as_percent_of_the_mean_size": 14.9, "mean_absolute_difference_in_changes_between_members_as_percent_of_their_mean_size": null}, "LDA against r²SCAN+rVV10": {"on_each_member's_sign": {"agree": 2, "disagree": 0}, "on_each_pair's_order": {"agree": 0, "disagree": 0, "too_close_to_tell": 1}, "mean_difference": -0.355, "mean_absolute_difference_as_percent_of_the_mean_size": 17.6, "mean_absolute_difference_in_changes_between_members_as_percent_of_their_mean_size": null}, "RPBE against r²SCAN+rVV10": {"on_each_member's_sign": {"agree": 2, "disagree": 0}, "on_each_pair's_order": {"agree": 0, "disagree": 0, "too_close_to_tell": 1}, "mean_difference": -0.22, "mean_absolute_difference_as_percent_of_the_mean_size": 10.9, "mean_absolute_difference_in_changes_between_members_as_percent_of_their_mean_size": null}, "TASK against r²SCAN+rVV10": {"on_each_member's_sign": {"agree": 2, "disagree": 0}, "on_each_pair's_order": {"agree": 0, "disagree": 0, "too_close_to_tell": 1}, "mean_difference": 0.355, "mean_absolute_difference_as_percent_of_the_mean_size": 17.6, "mean_absolute_difference_in_changes_between_members_as_percent_of_their_mean_size": null}}}, {"quantity": "the electron barrier at the top electrode, with the polarisation pointing away from it, with HSE06's band edges, in eV", "methods_and_checks": ["Each is a shorted, periodic stack at 0 K, relaxed in r²SCAN+rVV10 in VASP from one domain, with interfaces that the learned potential PET-MAD proposed. The other methods are single points on that structure. The electrodes are strained onto the film, by amounts and in cells that can differ between members. An alloy is one ordered arrangement. A stack with an electrode of pure Fe, Co or Ni has collinear spin, and any other has no spin, even if it's magnetic. A barrier is the distance from the Fermi level to the film's band edge, extrapolated to its outermost cations along the straight line of the electrostatic potential at its middle's atoms, whose slope is the field. In a polar (001) fluorite that line is fitted with a tail from each face, which falls to 31% a plane, so its field is the one that the middle would have without the faces' distortions. The values with HSE06's edges are r²SCAN+rVV10's, moved by HSE06's shift of the edge in the film's bulk, so for one bulk their changes are r²SCAN+rVV10's own. These ideal interfaces miss our marks against measured ones, which are rough, oxidised and full of defects. Our 52 barriers with HSE06's edges are a mean of 0.6 eV (28%) off, counting three that we couldn't calculate as wholly wrong, and their changes between electrodes 0.47 eV (94%), with 71% of signs right. In GaN the Fermi level always came out too near the valence band, by up to 1.2 eV. In our own tests, HSE06 in the whole stack differed from its edges alone by a mean of 0.15 eV, and by up to 0.7 (25%). An electrode twice as thick moved two stacks' barriers by up to 0.07 eV (3%), and Quantum ESPRESSO matched VASP's PBEsol barriers to a mean of 0.01 eV (under 1%). Faces of nearly the same energy can have very different barriers, and the search can miss a lower one. Between HfO₂, Hf₀.₅Zr₀.₅O₂ and ZrO₂ on one electrode, beyond the usual shift between those films, 30% of the barriers differed by over 0.25 eV (14% of their mean), and the worst by 2.5 eV, which can reverse the change on switching. So such a difference may come from the face that was found, and not from the film or electrode."], "members": [{"member": "8 cation planes", "HSE06's edges on r²SCAN+rVV10's line-up": 1.98}, {"member": "10 cation planes", "HSE06's edges on r²SCAN+rVV10's line-up": 1.93}]}, {"quantity": "the electron barrier at the top electrode, with the polarisation pointing away from it, in eV", "methods_and_checks": ["Each is a shorted, periodic stack at 0 K, relaxed in r²SCAN+rVV10 in VASP from one domain, with interfaces that the learned potential PET-MAD proposed. The other methods are single points on that structure. The electrodes are strained onto the film, by amounts and in cells that can differ between members. An alloy is one ordered arrangement. A stack with an electrode of pure Fe, Co or Ni has collinear spin, and any other has no spin, even if it's magnetic. A barrier is the distance from the Fermi level to the film's band edge, extrapolated to its outermost cations along the straight line of the electrostatic potential at its middle's atoms, whose slope is the field. In a polar (001) fluorite that line is fitted with a tail from each face, which falls to 31% a plane, so its field is the one that the middle would have without the faces' distortions. These ideal interfaces miss our marks against measured ones, which are rough, oxidised and full of defects. Our 52 barriers with HSE06's edges are a mean of 0.6 eV (28%) off, counting three that we couldn't calculate as wholly wrong, and their changes between electrodes 0.47 eV (94%), with 71% of signs right. In GaN the Fermi level always came out too near the valence band, by up to 1.2 eV. In our own tests, HSE06 in the whole stack differed from its edges alone by a mean of 0.15 eV, and by up to 0.7 (25%). An electrode twice as thick moved two stacks' barriers by up to 0.07 eV (3%), and Quantum ESPRESSO matched VASP's PBEsol barriers to a mean of 0.01 eV (under 1%). Faces of nearly the same energy can have very different barriers, and the search can miss a lower one. Between HfO₂, Hf₀.₅Zr₀.₅O₂ and ZrO₂ on one electrode, beyond the usual shift between those films, 30% of the barriers differed by over 0.25 eV (14% of their mean), and the worst by 2.5 eV, which can reverse the change on switching. So such a difference may come from the face that was found, and not from the film or electrode."], "members": [{"member": "8 cation planes", "r²SCAN+rVV10": 1.56, "PBEsol": 1.3, "LDA": 1.25, "RPBE": 1.37, "TASK": 1.88}, {"member": "10 cation planes", "r²SCAN+rVV10": 1.51, "PBEsol": 1.26, "LDA": 1.2, "RPBE": 1.32, "TASK": 1.82}], "agreement": {"margin": 0.05, "all methods": {"on_each_member's_sign": {"agree": 2, "disagree": 0}, "on_each_pair's_order": {"agree": 0, "disagree": 0, "too_close_to_tell": 1}}, "PBEsol against r²SCAN+rVV10": {"on_each_member's_sign": {"agree": 2, "disagree": 0}, "on_each_pair's_order": {"agree": 0, "disagree": 0, "too_close_to_tell": 1}, "mean_difference": -0.255, "mean_absolute_difference_as_percent_of_the_mean_size": 16.6, "mean_absolute_difference_in_changes_between_members_as_percent_of_their_mean_size": 20.0}, "LDA against r²SCAN+rVV10": {"on_each_member's_sign": {"agree": 2, "disagree": 0}, "on_each_pair's_order": {"agree": 0, "disagree": 0, "too_close_to_tell": 1}, "mean_difference": -0.31, "mean_absolute_difference_as_percent_of_the_mean_size": 20.2, "mean_absolute_difference_in_changes_between_members_as_percent_of_their_mean_size": 0.0}, "RPBE against r²SCAN+rVV10": {"on_each_member's_sign": {"agree": 2, "disagree": 0}, "on_each_pair's_order": {"agree": 0, "disagree": 0, "too_close_to_tell": 1}, "mean_difference": -0.19, "mean_absolute_difference_as_percent_of_the_mean_size": 12.4, "mean_absolute_difference_in_changes_between_members_as_percent_of_their_mean_size": 0.0}, "TASK against r²SCAN+rVV10": {"on_each_member's_sign": {"agree": 2, "disagree": 0}, "on_each_pair's_order": {"agree": 0, "disagree": 0, "too_close_to_tell": 1}, "mean_difference": 0.315, "mean_absolute_difference_as_percent_of_the_mean_size": 20.5, "mean_absolute_difference_in_changes_between_members_as_percent_of_their_mean_size": 20.0}}}, {"quantity": "the top electrode's electron barrier with the polarisation pointing away from it, less that with it pointing towards it, in eV", "methods_and_checks": ["Each is a shorted, periodic stack at 0 K, relaxed in r²SCAN+rVV10 in VASP from one domain, with interfaces that the learned potential PET-MAD proposed. The other methods are single points on that structure. The electrodes are strained onto the film, by amounts and in cells that can differ between members. An alloy is one ordered arrangement. A stack with an electrode of pure Fe, Co or Ni has collinear spin, and any other has no spin, even if it's magnetic. A barrier is the distance from the Fermi level to the film's band edge, extrapolated to its outermost cations along the straight line of the electrostatic potential at its middle's atoms, whose slope is the field. In a polar (001) fluorite that line is fitted with a tail from each face, which falls to 31% a plane, so its field is the one that the middle would have without the faces' distortions. A cubic electrode on a perovskite starts from one registry in both polarities, and otherwise each polarity has its own lowest interfaces. A change in their bonding can outweigh the imperfect screening, and reverse the sign. The barriers' changes on switching also miss our mark. Eight are a mean of 0.7 eV (130%) from measured ones, which is worse than guessing no change. SrRuO₃'s screening length on BaTiO₃ is 2.1 and 3.4 times two measured ones. An electrode twice as thick moved two stacks' changes by 0.05 eV (14 and 10%). Faces of nearly the same energy can have very different barriers, and the search can miss a lower one. Between HfO₂, Hf₀.₅Zr₀.₅O₂ and ZrO₂ on one electrode, beyond the usual shift between those films, 30% of the barriers differed by over 0.25 eV (14% of their mean), and the worst by 2.5 eV, which can reverse the change on switching. So such a difference may come from the face that was found, and not from the film or electrode."], "members": [{"member": "8 cation planes", "r²SCAN+rVV10": -0.48, "PBEsol": -0.44, "LDA": -0.43, "RPBE": -0.45, "TASK": -0.51}, {"member": "10 cation planes", "r²SCAN+rVV10": -0.49, "PBEsol": -0.45, "LDA": -0.44, "RPBE": -0.46, "TASK": -0.53}], "agreement": {"margin": 0.05, "all methods": {"on_each_member's_sign": {"agree": 2, "disagree": 0}, "on_each_pair's_order": {"agree": 0, "disagree": 0, "too_close_to_tell": 1}}, "PBEsol against r²SCAN+rVV10": {"on_each_member's_sign": {"agree": 2, "disagree": 0}, "on_each_pair's_order": {"agree": 0, "disagree": 0, "too_close_to_tell": 1}, "mean_difference": 0.04, "mean_absolute_difference_as_percent_of_the_mean_size": 8.2, "mean_absolute_difference_in_changes_between_members_as_percent_of_their_mean_size": null}, "LDA against r²SCAN+rVV10": {"on_each_member's_sign": {"agree": 2, "disagree": 0}, "on_each_pair's_order": {"agree": 0, "disagree": 0, "too_close_to_tell": 1}, "mean_difference": 0.05, "mean_absolute_difference_as_percent_of_the_mean_size": 10.3, "mean_absolute_difference_in_changes_between_members_as_percent_of_their_mean_size": null}, "RPBE against r²SCAN+rVV10": {"on_each_member's_sign": {"agree": 2, "disagree": 0}, "on_each_pair's_order": {"agree": 0, "disagree": 0, "too_close_to_tell": 1}, "mean_difference": 0.03, "mean_absolute_difference_as_percent_of_the_mean_size": 6.2, "mean_absolute_difference_in_changes_between_members_as_percent_of_their_mean_size": null}, "TASK against r²SCAN+rVV10": {"on_each_member's_sign": {"agree": 2, "disagree": 0}, "on_each_pair's_order": {"agree": 0, "disagree": 0, "too_close_to_tell": 1}, "mean_difference": -0.035, "mean_absolute_difference_as_percent_of_the_mean_size": 7.2, "mean_absolute_difference_in_changes_between_members_as_percent_of_their_mean_size": null}}}, {"quantity": "the top electrode's effective screening length, in Å", "methods_and_checks": ["Each is a shorted, periodic stack at 0 K, relaxed in r²SCAN+rVV10 in VASP from one domain, with interfaces that the learned potential PET-MAD proposed. The other methods are single points on that structure. The electrodes are strained onto the film, by amounts and in cells that can differ between members. An alloy is one ordered arrangement. A stack with an electrode of pure Fe, Co or Ni has collinear spin, and any other has no spin, even if it's magnetic. A barrier is the distance from the Fermi level to the film's band edge, extrapolated to its outermost cations along the straight line of the electrostatic potential at its middle's atoms, whose slope is the field. In a polar (001) fluorite that line is fitted with a tail from each face, which falls to 31% a plane, so its field is the one that the middle would have without the faces' distortions. The effective screening length is ε₀ times the barrier's change on switching, over the displacement field's. A cubic electrode on a perovskite starts from one registry in both polarities, and otherwise each polarity has its own lowest interfaces. A change in their bonding can outweigh the imperfect screening, and reverse the sign. The barriers' changes on switching also miss our mark. Eight are a mean of 0.7 eV (130%) from measured ones, which is worse than guessing no change. SrRuO₃'s screening length on BaTiO₃ is 2.1 and 3.4 times two measured ones. An electrode twice as thick moved two stacks' changes by 0.05 eV (14 and 10%). Faces of nearly the same energy can have very different barriers, and the search can miss a lower one. Between HfO₂, Hf₀.₅Zr₀.₅O₂ and ZrO₂ on one electrode, beyond the usual shift between those films, 30% of the barriers differed by over 0.25 eV (14% of their mean), and the worst by 2.5 eV, which can reverse the change on switching. So such a difference may come from the face that was found, and not from the film or electrode."], "members": [{"member": "8 cation planes", "r²SCAN+rVV10": -0.035}, {"member": "10 cation planes", "r²SCAN+rVV10": -0.037}]}, {"quantity": "the field along the polarisation, in MV/cm", "methods_and_checks": ["Each is a shorted, periodic stack at 0 K, relaxed in r²SCAN+rVV10 in VASP from one domain, with interfaces that the learned potential PET-MAD proposed. The other methods are single points on that structure. The electrodes are strained onto the film, by amounts and in cells that can differ between members. An alloy is one ordered arrangement. A stack with an electrode of pure Fe, Co or Ni has collinear spin, and any other has no spin, even if it's magnetic. A barrier is the distance from the Fermi level to the film's band edge, extrapolated to its outermost cations along the straight line of the electrostatic potential at its middle's atoms, whose slope is the field. In a polar (001) fluorite that line is fitted with a tail from each face, which falls to 31% a plane, so its field is the one that the middle would have without the faces' distortions. A cubic electrode on a perovskite starts from one registry in both polarities, and otherwise each polarity has its own lowest interfaces. A change in their bonding can outweigh the imperfect screening, and reverse the sign. The barriers' changes on switching also miss our mark. Eight are a mean of 0.7 eV (130%) from measured ones, which is worse than guessing no change. SrRuO₃'s screening length on BaTiO₃ is 2.1 and 3.4 times two measured ones. An electrode twice as thick moved two stacks' changes by 0.05 eV (14 and 10%). Faces of nearly the same energy can have very different barriers, and the search can miss a lower one. Between HfO₂, Hf₀.₅Zr₀.₅O₂ and ZrO₂ on one electrode, beyond the usual shift between those films, 30% of the barriers differed by over 0.25 eV (14% of their mean), and the worst by 2.5 eV, which can reverse the change on switching. So such a difference may come from the face that was found, and not from the film or electrode."], "members": [{"member": "8 cation planes", "r²SCAN+rVV10": 2.71, "PBEsol": 2.51, "LDA": 2.47, "RPBE": 2.58, "TASK": 2.92}, {"member": "10 cation planes", "r²SCAN+rVV10": 2.16, "PBEsol": 1.96, "LDA": 1.92, "RPBE": 2.02, "TASK": 2.35}], "agreement": {"margin": 0.3, "all methods": {"on_each_member's_sign": {"agree": 2, "disagree": 0}, "on_each_pair's_order": {"agree": 1, "disagree": 0}}, "PBEsol against r²SCAN+rVV10": {"on_each_member's_sign": {"agree": 2, "disagree": 0}, "on_each_pair's_order": {"agree": 1, "disagree": 0}, "mean_difference": -0.2, "mean_absolute_difference_as_percent_of_the_mean_size": 8.2, "mean_absolute_difference_in_changes_between_members_as_percent_of_their_mean_size": 0.0}, "LDA against r²SCAN+rVV10": {"on_each_member's_sign": {"agree": 2, "disagree": 0}, "on_each_pair's_order": {"agree": 1, "disagree": 0}, "mean_difference": -0.24, "mean_absolute_difference_as_percent_of_the_mean_size": 9.9, "mean_absolute_difference_in_changes_between_members_as_percent_of_their_mean_size": 0.0}, "RPBE against r²SCAN+rVV10": {"on_each_member's_sign": {"agree": 2, "disagree": 0}, "on_each_pair's_order": {"agree": 1, "disagree": 0}, "mean_difference": -0.135, "mean_absolute_difference_as_percent_of_the_mean_size": 5.5, "mean_absolute_difference_in_changes_between_members_as_percent_of_their_mean_size": 1.8}, "TASK against r²SCAN+rVV10": {"on_each_member's_sign": {"agree": 2, "disagree": 0}, "on_each_pair's_order": {"agree": 1, "disagree": 0}, "mean_difference": 0.2, "mean_absolute_difference_as_percent_of_the_mean_size": 8.2, "mean_absolute_difference_in_changes_between_members_as_percent_of_their_mean_size": 3.6}}}]}